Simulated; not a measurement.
{"material": "amorphous W₆₂Zn₃₈", "nominal_atomic_percent": {"W": 62.0, "Zn": 38.0}, "how_its_cells_were_made": "The learned potential PET-MAD-S 1.6 cooled 6 melts of about 100 atoms (starting temperature 2500 to 3000 K) at 20 to 180 K/ps, with its pressure corrected to DFT's, to 45% of their starting temperature, and then to 300 K in a few ps. VASP, in r²SCAN at one k-point, without spin, then relaxed each glass's atoms and volume at 0 K. So fast a quench leaves more disorder than a real glass has, and the composition may really crystallise or unmix.", "cell": "Number 4 of 6. One cell's values scatter about the glass's.", "atoms_in_the_cell": {"W": 62, "Zn": 38}, "structure": {"method": "A learned potential's quench, relaxed in r²SCAN by VASP.", "cubic_cell_side_angstrom": 11.57, "positions_angstrom": {"W": [[2.8, 10.69, 11.02], [2.89, 8.39, 0.89], [5.7, 3.6, 7.48], [6.42, 2.64, 1.32], [8.5, 11.12, 6.7], [7.1, 8.33, 6.48], [5.81, 2.5, 10.13], [3.93, 5.02, 5.12], [8.77, 9.9, 11.52], [8.1, 6.61, 8.25], [4.12, 10.58, 2.2], [11.49, 9.12, 4.63], [10.23, 1.63, 7.17], [1.9, 0.98, 6.95], [10.12, 2.45, 9.62], [8.15, 3.87, 8.47], [3.65, 2.19, 5.14], [9.69, 8.79, 7.24], [9.88, 8.24, 9.73], [5.38, 8.28, 2.31], [0.6, 0.43, 9.28], [9.78, 11.05, 9.1], [6.48, 5.2, 10.0], [6.15, 9.83, 4.37], [7.16, 11.2, 1.81], [4.91, 6.04, 7.73], [1.3, 1.33, 0.28], [0.05, 9.98, 11.42], [10.0, 7.6, 0.67], [10.68, 5.96, 8.42], [2.58, 1.42, 2.83], [3.34, 6.16, 2.45], [4.17, 3.57, 2.76], [8.33, 3.14, 11.31], [0.65, 5.82, 1.57], [10.24, 0.74, 0.1], [6.84, 5.48, 5.96], [0.74, 9.29, 8.97], [5.4, 0.99, 3.24], [1.05, 4.94, 6.17], [7.6, 0.52, 10.88], [9.5, 5.48, 10.73], [1.41, 6.78, 4.14], [7.56, 7.54, 11.06], [2.08, 3.8, 1.01], [8.4, 4.78, 4.09], [4.87, 7.46, 4.9], [3.2, 8.38, 9.82], [0.71, 7.44, 10.9], [10.35, 10.5, 2.4], [1.37, 11.31, 4.51], [2.88, 8.94, 3.8], [5.79, 9.51, 0.01], [11.44, 1.41, 2.67], [3.07, 3.63, 7.25], [9.48, 6.67, 5.64], [8.77, 1.78, 2.1], [7.42, 1.24, 8.31], [2.88, 1.64, 9.7], [10.04, 4.26, 6.5], [3.91, 11.1, 5.17], [0.65, 2.42, 5.35]], "Zn": [[11.4, 10.78, 6.86], [10.34, 0.18, 4.81], [9.76, 2.58, 4.4], [7.98, 0.33, 4.2], [8.87, 9.36, 4.6], [2.01, 9.55, 6.43], [3.82, 4.27, 9.65], [4.41, 8.72, 7.29], [5.88, 5.56, 3.22], [6.1, 3.31, 4.5], [1.97, 6.06, 8.66], [5.23, 11.28, 9.57], [7.94, 2.71, 6.03], [7.51, 9.71, 9.06], [4.76, 4.55, 0.42], [1.49, 10.7, 1.92], [5.93, 10.63, 7.16], [11.0, 3.27, 0.63], [9.64, 4.86, 1.8], [0.56, 4.65, 10.4], [11.05, 4.79, 3.97], [1.76, 4.07, 3.61], [7.42, 7.31, 4.0], [6.14, 1.06, 5.8], [0.67, 3.15, 8.22], [2.8, 5.94, 11.23], [0.54, 8.44, 2.13], [7.29, 5.41, 1.15], [3.12, 10.7, 8.36], [3.86, 2.17, 0.49], [2.76, 7.06, 6.48], [0.37, 7.52, 6.69], [5.19, 0.41, 0.29], [5.8, 7.95, 9.21], [5.01, 6.97, 11.54], [8.02, 8.72, 2.15], [10.13, 7.12, 3.22], [4.54, 1.19, 7.66]]}}, "density": {"method": "The volume that VASP's r²SCAN gave after the learned potential's quench.", "known_error": "Against 31 measured amorphous metals it was 3% high on average, and its root-mean-square error in a change was 9%.", "g_per_cm3": 14.9}, "resistivity": {"method": "Calculated by the Kubo–Greenwood formula, in r²SCAN without spin, by our plane-wave PAW DFT code, at 500 eV on a shifted 3×3×3 mesh. The formula's delta function is broadened to a half-width of 0.1 eV at 1/e of its height. The conductivity is averaged over the axes. The structure is VASP's relaxed one, with no thermal motion, so the temperature enters only by the Fermi function. Spin–orbit coupling, localisation beyond the cell, and a real sample's impurities, voids and surfaces are left out.", "known_error": "It narrowly missed our bar on 93 measured amorphous metals with under 40% of Mn, Fe and Co. It was about 10% low on average, and the root-mean-square error of the logarithm was 26% (32% among films), against 53% for one constant. By a split made afterwards, the 71 that are based on transition metals give 21% against 28%, with 83% of clearly different pairs in the right order, where our bar is 85%. All ten that measure over 300 µΩ cm came out at 0.4 to 0.7 of that. Only one of the 93 held nitrogen, and none was a boride or phosphide of an early transition metal.", "cautions": ["Some of these results are doubtful; see the notes after them."], "at_300_k_microohm_cm": 185.0, "at_other_broadenings_microohm_cm": {"0.05 eV": 200.0, "0.2 eV": 182.0, "0.4 eV": 172.0}, "notes_on_the_results": {"cautions": ["In this cell, the program found no broadening at which the conductivity is level at 300 K.", "Among the checked alloys that were calculated at 100 to 200 µΩ cm, one constant did as well as this method (22%), so a small difference from another such alloy may not be real."]}}, "density_of_states": {"method": "Our sums over the same levels, in r²SCAN without spin, by our plane-wave PAW DFT code, each broadened by exp(−x²/s²) with s = 0.15 eV, and counting both spins.", "known_error": "It wasn't checked against measurements. A measured Sommerfeld coefficient is larger than the bare one, by the electrons' coupling to vibrations and spins.", "at_the_fermi_level_per_ev_and_atom": 0.5}, "run_times": ["r²SCAN ground state and Kubo–Greenwood sums in our DFT code (100 atoms): 234 s on 16 vCPUs (AMD EPYC)."]}